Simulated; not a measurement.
{"formula": "MnZn2", "space_group": "P-62m", "property": "magnetocrystalline anisotropy and orbital moments", "method": {"name": "r²SCAN with spin–orbit coupling, in the projected form, by second variation, summed by tetrahedra, without the spins' canting", "program": "dft", "known_error": "On 20 ferromagnetic metals in our tests, given their measured structures and orders, it had the measured easy direction for 16 and the anisotropy constant within a factor of two for 10, but another order can reverse its sign. r²SCAN has no unique form for spins that can tilt. On 60 random magnets with small cells, in the DFT code but with smearing, older PAW data and coarser k-meshes, the spin–orbit part in its multicollinear form, which we trust less, differed from the projected form's by a median of 21%, and had the other sign for 6."}, "notes": ["These values belong to the calculated collinear order, which may well not be the real one, and another order would have others.", "The anisotropy is for 0 K, and includes the dipolar energy. We haven't tested the orbital moments against measurements.", "An element's sites are numbered as they come in the structure.", "The remaining notes are on the crystal's structure and ground state.", "A non-collinear magnetic order, of which none was calculated, may be lower.", "r²SCAN can give a metal moments that are too large, or that the real one lacks, and can choose the wrong order.", "r²SCAN's large moments on Mn made several metals' volumes over 5% too large in our tests."], "caution": "The crystal's structure or ground state is in some doubt; see the notes after the results.", "values": {"anisotropy_constant_MJ_per_m3": -0.65, "anisotropy_energy_meV_per_magnetic_atom": -0.17, "easy_plane_at_right_angles_to": "c", "direction_is_clear_of_the_k_point_error": true, "orbital_moments_μB": {"spins along c": {"Mn": 0.009, "Zn1": -0.002}, "spins along a": {"Mn": 0.007, "Zn1": -0.001}}}, "structure": {"cell": {"a": 7.32, "c": 2.743}, "sites": [["Mn", "3f", 0.3577, 0, 0], ["Zn", "1a", 0, 0, 0], ["Zn", "2d", "1/3", "2/3", 0.5], ["Zn", "3g", 0.692, 0, 0.5]], "relaxed_in": "r²SCAN", "starting_structure": "a calculated one from the Alexandria database"}, "ground_state": {"method": "r²SCAN", "program": "dft", "energy_above_hull_meV_per_atom": 5, "magnetic_order": "antiferromagnetic"}, "notes_on_the_results": {"notes": ["In the calculated order, spins are opposed in all of the Mn–Mn pairs at 2.74 Å. The real crystal's pattern can be another.", "Spin–orbit coupling is added to the collinear state by second variation. In r²SCAN the spin moments within atomic spheres are Mn ±3.78, Zn1 ±0.03 μB.", "The spins lie in the plane at right angles to c. Along c they cost 0.172 meV per magnetic atom more, so K = −0.65 MJ/m³, to within about 0.01 from the k-points and how they are summed.", "In meV per magnetic atom, the energy along a less that along c is made of −0.040 from spin–orbit coupling in second variation with smearing, +0.003 from removing the smearing and −0.135 from the dipolar fields between the atoms (without a sample's shape). Half the change in each element's spin–orbit energy is Mn −0.036, Zn −0.004. That splits what two elements cause together equally between them, and would add up to the first part if second order were exact.", "Orbital moments are means over a site's atoms, projected on orthogonalised (Löwdin) atomic orbitals, in second variation, and positive where parallel to the atom's spin.", "The dipolar part is summed over the spin density of the run without spin–orbit coupling. It leaves out each atom's field on itself, taking an atom to be all the points that lie nearest to it.", "In its projected form, r²SCAN sees the spin density only along the direction that is being tested, so a tilt of the spins away from that direction has no exchange field. Symmetry lets the spins cant when they lie along some of these directions. The projected form leaves out the energy of that canting, which can exceed the whole anisotropy, and reverse its sign.", "The finest k-mesh has 1,400 points. The directions' energies are summed on it by tetrahedra, which have no smearing but converge more slowly with the k-mesh. The density, the spin and orbital moments and the elements' shares have a Gaussian smearing of 0.1 eV. The PAW data and the cutoff, of 528 eV, are the defaults of the DFT code.", "The remaining notes are on the crystal's structure and ground state.", "Another structure of this formula, one built by analogy with a form of MnBe₂, in space group P6_3/mmc, lies 5 meV per atom below the crystal.", "Against the structure on which the magnetic orders were first compared, the lowest one's relaxation strains the crystal by up to 1.8% and shifts atoms by up to 0.06 Å."]}, "run_times": {"this_property": ["r²SCAN single point (18 atoms, 175 k-points, spin-polarised): 19 s on 4 vCPUs (Intel Xeon).", "NumPy and SciPy, dipolar sum over the spin density: 7 s on 4 vCPUs (Intel Xeon).", "r²SCAN single point with force-theorem magnetic anisotropy, continued from the converged state (18 atoms, 175 k-points, 1,400-point k-mesh for the non-self-consistent bands, spin-polarised): 6.7 min on 4 vCPUs (Intel Xeon).", "Together these used 28 vCPU-minutes."]}}